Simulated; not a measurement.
{"series": "Fluorite oxides with 1 Al on cation sites, 1 Sc on cation sites and 1 anion vacancy, in a cell of 32 formula units, stress-free", "what_changes": "the host", "about": "These values are gathered from the members' own records, and the series may have further members that aren't given here. A pair of members is compared in the methods that have both. The methods disagree on it if two put it in opposite orders, each by more than any stated margin, and it's otherwise too close to tell if one is within that margin. Signs are counted likewise. A percentage is null where the mean size is within the margin. Agreement between methods doesn't show that they're right.", "quantities": [{"quantity": "the monoclinic (P2₁/c) phase's energy over the polar phase's, in meV per formula unit", "methods_and_checks": ["DFT, from structures that the learned potential PET-MAD proposed. Each semilocal functional has its own relaxations, and any other method is a single point on those of r²SCAN+rVV10. The nearest checks against measurements follow, for r²SCAN+rVV10. The tetragonal phase's energy over the monoclinic's at 0 K, against the heats of that change in hot HfO2 and ZrO2: 28% too high on 2 values (mark 30%); the change is 98% off. This missed our marks. Whether the dopants with which one lab found a high remanent polarisation (Y, La, Sr, Ba, Nd, Sm and Er) favour polar over monoclinic HfO2, at 6.25%, more than those with a low one (Al, Ga, In, Mg, Co and Ni): 42 of 42 pairs go the right way. This met our marks. The order within either group wasn't tested. Which way HfO2's phases move with more Y, Sr, Ba, Mg or Ce, against experiment: 5 of 6 go the right way. This met our marks. The wrong one is Mg's."], "members": [{"member": "Hf0.5Zr0.5O2", "r²SCAN+rVV10": -38.7, "r²SCAN": -52.0, "PBEsol": -55.5, "LDA": -45.2, "HSE06": -61.0}, {"member": "HfO2", "r²SCAN+rVV10": -45.0, "r²SCAN": -60.8, "PBEsol": -61.3, "LDA": -51.7, "HSE06": -69.4}, {"member": "ZrO2", "r²SCAN+rVV10": -33.4, "r²SCAN": -48.3, "PBEsol": -50.9, "LDA": -37.5, "HSE06": -60.3}], "agreement": {"margin": 2.0, "all methods": {"on_each_member's_sign": {"agree": 3, "disagree": 0}, "on_each_pair's_order": {"agree": 2, "disagree": 0, "too_close_to_tell": 1}}, "r²SCAN against r²SCAN+rVV10": {"on_each_member's_sign": {"agree": 3, "disagree": 0}, "on_each_pair's_order": {"agree": 3, "disagree": 0}, "mean_difference": -14.7, "mean_absolute_difference_as_percent_of_the_mean_size": 37.6, "mean_absolute_difference_in_changes_between_members_as_percent_of_their_mean_size": 21.6}, "PBEsol against r²SCAN+rVV10": {"on_each_member's_sign": {"agree": 3, "disagree": 0}, "on_each_pair's_order": {"agree": 3, "disagree": 0}, "mean_difference": -16.9, "mean_absolute_difference_as_percent_of_the_mean_size": 43.2, "mean_absolute_difference_in_changes_between_members_as_percent_of_their_mean_size": 10.3}, "LDA against r²SCAN+rVV10": {"on_each_member's_sign": {"agree": 3, "disagree": 0}, "on_each_pair's_order": {"agree": 3, "disagree": 0}, "mean_difference": -5.77, "mean_absolute_difference_as_percent_of_the_mean_size": 14.8, "mean_absolute_difference_in_changes_between_members_as_percent_of_their_mean_size": 22.4}, "HSE06 against r²SCAN+rVV10": {"on_each_member's_sign": {"agree": 3, "disagree": 0}, "on_each_pair's_order": {"agree": 2, "disagree": 0, "too_close_to_tell": 1}, "mean_difference": -24.5, "mean_absolute_difference_as_percent_of_the_mean_size": 62.9, "mean_absolute_difference_in_changes_between_members_as_percent_of_their_mean_size": 39.7}}}, {"quantity": "the tetragonal (P4₂/nmc) phase's energy over the polar phase's, in meV per formula unit", "methods_and_checks": ["DFT, from structures that the learned potential PET-MAD proposed. Each semilocal functional has its own relaxations, and any other method is a single point on those of r²SCAN+rVV10. The nearest checks against measurements follow, for r²SCAN+rVV10. The tetragonal phase's energy over the monoclinic's at 0 K, against the heats of that change in hot HfO2 and ZrO2: 28% too high on 2 values (mark 30%); the change is 98% off. This missed our marks. Whether the dopants with which one lab found a high remanent polarisation (Y, La, Sr, Ba, Nd, Sm and Er) favour polar over monoclinic HfO2, at 6.25%, more than those with a low one (Al, Ga, In, Mg, Co and Ni): 42 of 42 pairs go the right way. This met our marks. The order within either group wasn't tested. Which way HfO2's phases move with more Y, Sr, Ba, Mg or Ce, against experiment: 5 of 6 go the right way. This met our marks. The wrong one is Mg's."], "members": [{"member": "Hf0.5Zr0.5O2", "r²SCAN+rVV10": 20.1, "r²SCAN": 23.9, "PBEsol": 19.1, "LDA": 8.7, "HSE06": 24.3}, {"member": "HfO2", "note": "Its own record lists a doubt. The cell that is listed as tetragonal is so only on average. It has distorted with the cell's own period, and only 46% of the Hf and Zr that could have eight bonds keep them. An undistorted tetragonal phase would lie higher.", "r²SCAN+rVV10": 29.5, "r²SCAN": 27.3, "PBEsol": 25.6, "LDA": 22.6, "HSE06": 20.4}, {"member": "ZrO2", "r²SCAN+rVV10": 0.9, "r²SCAN": 5.8, "PBEsol": 1.7, "LDA": -15.6, "HSE06": 6.9}], "agreement": {"margin": 2.0, "all methods": {"on_each_member's_sign": {"agree": 2, "disagree": 1}, "on_each_pair's_order": {"agree": 2, "disagree": 1}}, "r²SCAN against r²SCAN+rVV10": {"on_each_member's_sign": {"agree": 2, "disagree": 0, "too_close_to_tell": 1}, "on_each_pair's_order": {"agree": 3, "disagree": 0}, "mean_difference": 2.17, "mean_absolute_difference_as_percent_of_the_mean_size": 21.6, "mean_absolute_difference_in_changes_between_members_as_percent_of_their_mean_size": 24.8}, "PBEsol against r²SCAN+rVV10": {"on_each_member's_sign": {"agree": 2, "disagree": 0, "too_close_to_tell": 1}, "on_each_pair's_order": {"agree": 3, "disagree": 0}, "mean_difference": -1.37, "mean_absolute_difference_as_percent_of_the_mean_size": 11.3, "mean_absolute_difference_in_changes_between_members_as_percent_of_their_mean_size": 16.4}, "LDA against r²SCAN+rVV10": {"on_each_member's_sign": {"agree": 2, "disagree": 0, "too_close_to_tell": 1}, "on_each_pair's_order": {"agree": 3, "disagree": 0}, "mean_difference": -11.6, "mean_absolute_difference_as_percent_of_the_mean_size": 68.9, "mean_absolute_difference_in_changes_between_members_as_percent_of_their_mean_size": 33.6}, "HSE06 against r²SCAN+rVV10": {"on_each_member's_sign": {"agree": 2, "disagree": 0, "too_close_to_tell": 1}, "on_each_pair's_order": {"agree": 2, "disagree": 1}, "mean_difference": 0.367, "mean_absolute_difference_as_percent_of_the_mean_size": 38.2, "mean_absolute_difference_in_changes_between_members_as_percent_of_their_mean_size": 52.8}}}, {"quantity": "the polar phase's gap, in eV", "methods_and_checks": ["DFT, from structures that the learned potential PET-MAD proposed. Each semilocal functional has its own relaxations, and any other method is a single point on those of r²SCAN+rVV10. The gap counts a defect's level. The nearest checks against measurements follow. The HSE06 gap, against a film of Hf0.5Zr0.5O2: 6% too high on 1 value (mark 10%). This met our marks."], "members": [{"member": "Hf0.5Zr0.5O2", "r²SCAN+rVV10": 4.15, "r²SCAN": 4.23, "PBEsol": 3.71, "LDA": 3.67, "HSE06": 5.31}, {"member": "HfO2", "r²SCAN+rVV10": 4.23, "r²SCAN": 4.31, "PBEsol": 3.76, "LDA": 3.73, "HSE06": 5.37}, {"member": "ZrO2", "r²SCAN+rVV10": 3.99, "r²SCAN": 4.01, "PBEsol": 3.54, "LDA": 3.54, "HSE06": 5.09}], "agreement": {"margin": 0.03, "all methods": {"on_each_member's_sign": {"agree": 3, "disagree": 0}, "on_each_pair's_order": {"agree": 3, "disagree": 0}}, "r²SCAN against r²SCAN+rVV10": {"on_each_member's_sign": {"agree": 3, "disagree": 0}, "on_each_pair's_order": {"agree": 3, "disagree": 0}, "mean_difference": 0.06, "mean_absolute_difference_as_percent_of_the_mean_size": 1.5, "mean_absolute_difference_in_changes_between_members_as_percent_of_their_mean_size": 25.0}, "PBEsol against r²SCAN+rVV10": {"on_each_member's_sign": {"agree": 3, "disagree": 0}, "on_each_pair's_order": {"agree": 3, "disagree": 0}, "mean_difference": -0.453, "mean_absolute_difference_as_percent_of_the_mean_size": 11.0, "mean_absolute_difference_in_changes_between_members_as_percent_of_their_mean_size": 12.5}, "LDA against r²SCAN+rVV10": {"on_each_member's_sign": {"agree": 3, "disagree": 0}, "on_each_pair's_order": {"agree": 3, "disagree": 0}, "mean_difference": -0.477, "mean_absolute_difference_as_percent_of_the_mean_size": 11.6, "mean_absolute_difference_in_changes_between_members_as_percent_of_their_mean_size": 20.8}, "HSE06 against r²SCAN+rVV10": {"on_each_member's_sign": {"agree": 3, "disagree": 0}, "on_each_pair's_order": {"agree": 3, "disagree": 0}, "mean_difference": 1.13, "mean_absolute_difference_as_percent_of_the_mean_size": 27.5, "mean_absolute_difference_in_changes_between_members_as_percent_of_their_mean_size": 25.0}}}, {"quantity": "the barrier to uniform reversal by the tetragonal structure, in meV per formula unit", "methods_and_checks": ["DFT, from structures that the learned potential PET-MAD proposed. Each semilocal functional has its own relaxations, and any other method is a single point on those of r²SCAN+rVV10. A barrier is its top over the starting state, so it leaves out the larger climb from any lower structure on the way. Barriers have no measured values. The nearest checks against measurements follow, for r²SCAN+rVV10. The steepest slope of a uniform reversal's energy against its polarisation, on the route where it's least, against the coercive fields along c of (111) HfO2 films with Ce, Y or Zr: 7.7 times as large on 5 values (mark 50%). This missed our marks. Films switch by nuclei and moving walls."], "members": [{"member": "Hf0.5Zr0.5O2", "r²SCAN+rVV10": 47.1, "r²SCAN": 47.6, "PBEsol": 45.0, "LDA": 41.3, "HSE06": 47.5}, {"member": "HfO2", "r²SCAN+rVV10": 67.4, "r²SCAN": 64.1, "PBEsol": 62.2, "LDA": 58.6, "HSE06": 58.5}, {"member": "ZrO2", "r²SCAN+rVV10": 40.3, "r²SCAN": 38.3, "PBEsol": 39.2, "LDA": 40.0, "HSE06": 37.7}], "agreement": {"margin": 2.0, "all methods": {"on_each_member's_sign": {"agree": 3, "disagree": 0}, "on_each_pair's_order": {"agree": 2, "disagree": 0, "too_close_to_tell": 1}}, "r²SCAN against r²SCAN+rVV10": {"on_each_member's_sign": {"agree": 3, "disagree": 0}, "on_each_pair's_order": {"agree": 3, "disagree": 0}, "mean_difference": -1.6, "mean_absolute_difference_as_percent_of_the_mean_size": 3.7, "mean_absolute_difference_in_changes_between_members_as_percent_of_their_mean_size": 14.0}, "PBEsol against r²SCAN+rVV10": {"on_each_member's_sign": {"agree": 3, "disagree": 0}, "on_each_pair's_order": {"agree": 3, "disagree": 0}, "mean_difference": -2.8, "mean_absolute_difference_as_percent_of_the_mean_size": 5.4, "mean_absolute_difference_in_changes_between_members_as_percent_of_their_mean_size": 15.1}, "LDA against r²SCAN+rVV10": {"on_each_member's_sign": {"agree": 3, "disagree": 0}, "on_each_pair's_order": {"agree": 2, "disagree": 0, "too_close_to_tell": 1}, "mean_difference": -4.97, "mean_absolute_difference_as_percent_of_the_mean_size": 9.6, "mean_absolute_difference_in_changes_between_members_as_percent_of_their_mean_size": 31.4}, "HSE06 against r²SCAN+rVV10": {"on_each_member's_sign": {"agree": 3, "disagree": 0}, "on_each_pair's_order": {"agree": 3, "disagree": 0}, "mean_difference": -3.7, "mean_absolute_difference_as_percent_of_the_mean_size": 7.7, "mean_absolute_difference_in_changes_between_members_as_percent_of_their_mean_size": 34.3}}}, {"quantity": "the barrier to uniform reversal across the cation planes, in meV per formula unit", "methods_and_checks": ["DFT, from structures that the learned potential PET-MAD proposed. Each semilocal functional has its own relaxations, and any other method is a single point on those of r²SCAN+rVV10. A barrier is its top over the starting state, so it leaves out the larger climb from any lower structure on the way. Barriers have no measured values. The nearest checks against measurements follow, for r²SCAN+rVV10. The steepest slope of a uniform reversal's energy against its polarisation, on the route where it's least, against the coercive fields along c of (111) HfO2 films with Ce, Y or Zr: 7.7 times as large on 5 values (mark 50%). This missed our marks. Films switch by nuclei and moving walls."], "members": [{"member": "Hf0.5Zr0.5O2", "r²SCAN+rVV10": 135.8, "r²SCAN": 148.7, "PBEsol": 137.4, "LDA": 133.6, "HSE06": 165.6}, {"member": "HfO2", "r²SCAN+rVV10": 178.6, "r²SCAN": 191.4, "PBEsol": 176.4, "LDA": 171.3, "HSE06": 207.6}, {"member": "ZrO2", "r²SCAN+rVV10": 116.7, "r²SCAN": 128.7, "PBEsol": 119.9, "LDA": 116.5, "HSE06": 147.4}], "agreement": {"margin": 2.0, "all methods": {"on_each_member's_sign": {"agree": 3, "disagree": 0}, "on_each_pair's_order": {"agree": 3, "disagree": 0}}, "r²SCAN against r²SCAN+rVV10": {"on_each_member's_sign": {"agree": 3, "disagree": 0}, "on_each_pair's_order": {"agree": 3, "disagree": 0}, "mean_difference": 12.6, "mean_absolute_difference_as_percent_of_the_mean_size": 8.7, "mean_absolute_difference_in_changes_between_members_as_percent_of_their_mean_size": 1.5}, "PBEsol against r²SCAN+rVV10": {"on_each_member's_sign": {"agree": 3, "disagree": 0}, "on_each_pair's_order": {"agree": 3, "disagree": 0}, "mean_difference": 0.867, "mean_absolute_difference_as_percent_of_the_mean_size": 1.6, "mean_absolute_difference_in_changes_between_members_as_percent_of_their_mean_size": 8.7}, "LDA against r²SCAN+rVV10": {"on_each_member's_sign": {"agree": 3, "disagree": 0}, "on_each_pair's_order": {"agree": 3, "disagree": 0}, "mean_difference": -3.23, "mean_absolute_difference_as_percent_of_the_mean_size": 2.3, "mean_absolute_difference_in_changes_between_members_as_percent_of_their_mean_size": 11.5}, "HSE06 against r²SCAN+rVV10": {"on_each_member's_sign": {"agree": 3, "disagree": 0}, "on_each_pair's_order": {"agree": 3, "disagree": 0}, "mean_difference": 29.8, "mean_absolute_difference_as_percent_of_the_mean_size": 20.8, "mean_absolute_difference_in_changes_between_members_as_percent_of_their_mean_size": 2.7}}}, {"quantity": "the barrier on the lowest free path found, in meV per formula unit", "methods_and_checks": ["DFT, from structures that the learned potential PET-MAD proposed. Each semilocal functional has its own relaxations, and any other method is a single point on those of r²SCAN+rVV10. A barrier is its top over the starting state, so it leaves out the larger climb from any lower structure on the way. On a free path the rows of atoms needn't reverse in step, so its barrier depends on the cell's size. The main method is r²SCAN+rVV10. The other methods have only the saddle that is highest in the main one. Barriers have no measured values. The nearest checks against measurements follow, for r²SCAN+rVV10. The steepest slope of a uniform reversal's energy against its polarisation, on the route where it's least, against the coercive fields along c of (111) HfO2 films with Ce, Y or Zr: 7.7 times as large on 5 values (mark 50%). This missed our marks. Films switch by nuclei and moving walls."], "members": [{"member": "Hf0.5Zr0.5O2", "r²SCAN+rVV10": 33.8, "r²SCAN": 33.0, "PBEsol": 33.7, "LDA": 30.7, "HSE06": 32.0}, {"member": "HfO2", "r²SCAN+rVV10": 56.9, "r²SCAN": 61.2, "PBEsol": 55.1, "LDA": 54.6}, {"member": "ZrO2", "r²SCAN+rVV10": 29.7, "r²SCAN": 28.2, "PBEsol": 30.3, "LDA": 30.4, "HSE06": 27.8}]}, {"quantity": "the polarisation that reverses by the tetragonal structure, in μC/cm²", "methods_and_checks": ["DFT, from structures that the learned potential PET-MAD proposed. Each semilocal functional has its own relaxations, and any other method is a single point on those of r²SCAN+rVV10. The nearest checks against measurements follow, for r²SCAN+rVV10. The polarisation by the tetragonal route, against spontaneous ones inferred from Y-doped HfO2 films: 12% off on 3 values (mark 20%). This met our marks. That polarisation, against √3 times the remanent one of (111) HfO2 films with Ce, Y or Zr: 2.1 times as large on 5 values (mark 20%); the changes are 46% off; 2 of 2 go the right way. This missed our marks. A remanent value counts only the part of a film that is polar and switches."], "members": [{"member": "Hf0.5Zr0.5O2", "r²SCAN+rVV10": 48.0, "r²SCAN": 46.0, "PBEsol": 48.8, "LDA": 51.0}, {"member": "HfO2", "r²SCAN+rVV10": 49.5, "r²SCAN": 47.3, "PBEsol": 49.9, "LDA": 52.5}, {"member": "ZrO2", "r²SCAN+rVV10": 46.6, "r²SCAN": 44.5, "PBEsol": 48.0, "LDA": 49.6}], "agreement": {"margin": 0.3, "all methods": {"on_each_member's_sign": {"agree": 3, "disagree": 0}, "on_each_pair's_order": {"agree": 3, "disagree": 0}}, "r²SCAN against r²SCAN+rVV10": {"on_each_member's_sign": {"agree": 3, "disagree": 0}, "on_each_pair's_order": {"agree": 3, "disagree": 0}, "mean_difference": -2.1, "mean_absolute_difference_as_percent_of_the_mean_size": 4.4, "mean_absolute_difference_in_changes_between_members_as_percent_of_their_mean_size": 6.9}, "PBEsol against r²SCAN+rVV10": {"on_each_member's_sign": {"agree": 3, "disagree": 0}, "on_each_pair's_order": {"agree": 3, "disagree": 0}, "mean_difference": 0.867, "mean_absolute_difference_as_percent_of_the_mean_size": 1.8, "mean_absolute_difference_in_changes_between_members_as_percent_of_their_mean_size": 34.5}, "LDA against r²SCAN+rVV10": {"on_each_member's_sign": {"agree": 3, "disagree": 0}, "on_each_pair's_order": {"agree": 3, "disagree": 0}, "mean_difference": 3.0, "mean_absolute_difference_as_percent_of_the_mean_size": 6.2, "mean_absolute_difference_in_changes_between_members_as_percent_of_their_mean_size": 0.0}}}, {"quantity": "the polarisation that reverses across the cation planes, in μC/cm²", "methods_and_checks": ["DFT, from structures that the learned potential PET-MAD proposed. Each semilocal functional has its own relaxations, and any other method is a single point on those of r²SCAN+rVV10. The nearest checks against measurements follow, for r²SCAN+rVV10. The polarisation by the tetragonal route, against spontaneous ones inferred from Y-doped HfO2 films: 12% off on 3 values (mark 20%). This met our marks. That polarisation, against √3 times the remanent one of (111) HfO2 films with Ce, Y or Zr: 2.1 times as large on 5 values (mark 20%); the changes are 46% off; 2 of 2 go the right way. This missed our marks. A remanent value counts only the part of a film that is polar and switches."], "members": [{"member": "Hf0.5Zr0.5O2", "r²SCAN+rVV10": 70.6, "r²SCAN": 71.9, "PBEsol": 70.1, "LDA": 69.7}, {"member": "HfO2", "r²SCAN+rVV10": 72.7, "r²SCAN": 74.0, "PBEsol": 72.4, "LDA": 72.2}, {"member": "ZrO2", "r²SCAN+rVV10": 68.3, "r²SCAN": 69.7, "PBEsol": 67.6, "LDA": 67.8}], "agreement": {"margin": 0.3, "all methods": {"on_each_member's_sign": {"agree": 3, "disagree": 0}, "on_each_pair's_order": {"agree": 3, "disagree": 0}}, "r²SCAN against r²SCAN+rVV10": {"on_each_member's_sign": {"agree": 3, "disagree": 0}, "on_each_pair's_order": {"agree": 3, "disagree": 0}, "mean_difference": 1.33, "mean_absolute_difference_as_percent_of_the_mean_size": 1.9, "mean_absolute_difference_in_changes_between_members_as_percent_of_their_mean_size": 2.3}, "PBEsol against r²SCAN+rVV10": {"on_each_member's_sign": {"agree": 3, "disagree": 0}, "on_each_pair's_order": {"agree": 3, "disagree": 0}, "mean_difference": -0.5, "mean_absolute_difference_as_percent_of_the_mean_size": 0.7, "mean_absolute_difference_in_changes_between_members_as_percent_of_their_mean_size": 9.1}, "LDA against r²SCAN+rVV10": {"on_each_member's_sign": {"agree": 3, "disagree": 0}, "on_each_pair's_order": {"agree": 3, "disagree": 0}, "mean_difference": -0.633, "mean_absolute_difference_as_percent_of_the_mean_size": 0.9, "mean_absolute_difference_in_changes_between_members_as_percent_of_their_mean_size": 9.1}}}]}